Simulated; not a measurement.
{"formula": "LaMn2AsN2", "space_group": "P2_1/m", "property": "plasma frequency and Fermi velocity", "method": {"name": "r²SCAN", "program": "The DFT code and BoltzTraP2 26.3.1", "known_error": "In our tests on 28 metals, its plasma frequencies missed the measured ones by 13% in the median and were mostly too high, most of all in the magnets Fe and FeSn, at 1.7 and 2.6 times the measured."}, "notes": ["BoltzTraP2 interpolated the bands from 3119 irreducible k-points. The sums over the Fermi surface are at 300 K, without spin–orbit coupling. The plasma frequency is Drude's, unscreened. All electrons are taken to have one mean free path λ, which isn't calculated. Correlations that make electrons heavier are left out.", "These are the figures of the magnetic order that is given, and can change much with that order.", "The remaining notes are on the crystal's structure and ground state.", "r²SCAN can give a metal moments that are too large, or that the real one lacks, and can choose the wrong order."], "caution": "Some of these results are doubtful; see the notes after them.", "values": {"plasma_frequency_eV": 1.08, "rms_fermi_velocity_1e5_m_per_s": 2.09, "resistivity_times_mean_free_path_1e-16_ohm_m2": 108, "lowest_plasma_frequency_eV": 0.27, "highest_plasma_frequency_eV": 1.81, "resistivity_times_mean_free_path_along_best_axis_1e-16_ohm_m2": 41.7, "resistivity_times_mean_free_path_along_worst_axis_1e-16_ohm_m2": 746}, "structure": {"cell": {"a": 5.949, "b": 4.765, "c": 7.038, "beta": 109.92}, "sites": [["La", "2e", 0.1881, 0.25, 0.3637], ["Mn", "4f", 0.3761, 0.4999, 0.8184], ["As", "2e", 0.747, 0.25, 0.9343], ["N", "2e", 0.1418, 0.25, 0.6946], ["N", "2e", 0.597, 0.25, 0.3673]], "relaxed_in": "r²SCAN", "starting_structure": "a calculated one from the Alexandria database"}, "ground_state": {"method": "r²SCAN", "program": "dft", "energy_above_hull_meV_per_atom": 282, "magnetic_order": "antiferromagnetic", "kind_of_order_is_decided_in_this_method": false}, "notes_on_the_results": {"notes": ["The plasma frequency is 1.81 eV along b, 0.41 at 5° from a and 0.27 at 5° from the normal to the ab plane, with a root mean square of 1.08. On their own k-mesh, these sums have 0.16 states per eV and atom at the Fermi level.", "The resistivity times λ is 41.7 × 10⁻¹⁶ Ω m² along b, 423 at 5° from a and 746 at 5° from the normal to the ab plane, with a harmonic mean of 108.", "Its free electrons move almost only along one direction. Such a metal often opens a gap by a Peierls distortion, which needs a larger cell or less symmetry than the relaxation allows.", "In this method it has few carriers, whose number rests on a slight overlap of the bands, so these figures are only rough.", "The remaining notes are on the crystal's structure and ground state.", "The magnetic order is undecided, since the lowest states are too close to rank with confidence.", "Against the structure on which the magnetic orders were first compared, the lowest one's relaxation shifts atoms by up to 0.06 Å.", "The ground state's bands, in r²SCAN, touch or overlap only slightly, and that functional can close a real gap."]}, "run_times": {"this_property": ["r²SCAN single point with band energies, 17 runs (24 atoms, 280 k-points, spin-polarised): from 78 s (bands at 65 k-points) to 5.1 min (bands at 445 k-points) on 16 vCPUs, summing to 43 min.", "BoltzTraP2, band interpolation and Boltzmann transport, 5 runs (24 atoms, 14 bands): from 3 s (65 irreducible k-points) to 68 s (3,119 irreducible k-points) on 4 vCPUs (AMD EPYC), summing to 89 s.", "Together these used 12 vCPU-hours."]}}